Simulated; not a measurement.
{"formula": "Na5Zr2F13", "space_group": "C2/m", "property": "spin–orbit splittings at the band edges", "method": {"name": "r²SCAN with spin–orbit coupling", "program": "dft", "known_error": "In our tests on 11 semiconductors with no atom heavier than tellurium, r²SCAN's split-off energies were typically 5% under the measured ones (in Carrier and Wei, arXiv:cond-mat/0403409), while its gaps are usually too narrow, and its spin splittings have had only one test against measurement (Sakano et al., arXiv:1205.3005)."}, "notes": ["The bands, and so the gap, were made self-consistent with spin–orbit coupling, with no atom moved.", "The crystal has an inversion, which with time reversal keeps every level twofold, so no band's spins are split.", "Coordinates of k are in the reciprocal axes of the conventional cell.", "The remaining notes are on the crystal's structure and ground state.", "The gap of a halide in r²SCAN is typically 25 to 35% too narrow, by our tests."], "caution": "The crystal's structure or ground state is in some doubt; see the notes after the results.", "structure": {"cell": {"a": 11.559, "b": 5.485, "c": 8.403, "beta": 97.22}, "sites": [["Na", "2a", 0, 0, 0], ["Na", "4i", 0.1642, 0, 0.4278], ["Na", "4i", 0.2778, 0, 0.8454], ["Zr", "4i", 0.4266, 0, 0.255], ["F", "2d", 0, 0.5, 0.5], ["F", "8j", 0.0623, 0.261, 0.249], ["F", "8j", 0.134, 0.2729, 0.9312], ["F", "8j", 0.1821, 0.2616, 0.6431]], "relaxed_in": "r²SCAN", "starting_structure": "a calculated one from the Materials Project"}, "values": {"r²SCAN_gap_without_the_coupling_eV": 7.04, "r²SCAN_gap_with_the_coupling_eV": 7.03, "valence_top_at": "near k = (0.92, 0, −0.42)", "conduction_bottom_at": "Γ", "valence_spin_splitting_meV": 0, "valence_spin_splitting_coefficient_α_eV_Å": 0, "conduction_spin_splitting_meV": 0, "conduction_spin_splitting_coefficient_α_eV_Å": 0}, "ground_state": {"method": "r²SCAN", "program": "dft", "energy_above_hull_meV_per_atom": 0, "magnetic_order": "none"}, "notes_on_the_results": {"notes": ["Without the coupling, neither edge is a threefold level that lies clear of the other bands, so no split-off energy is given.", "The remaining notes are on the crystal's structure and ground state.", "Learned potentials relaxed some other structures of this formula and put them higher, and DFT didn't calculate them, so one may still be lower."]}, "run_times": {"this_property": ["r²SCAN+SOC single point with band energies (20 atoms, 36 k-points, with a search for the band edges over many further k-points): 15 s on 16 vCPUs (AMD EPYC)."]}}